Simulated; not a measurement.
{"formula": "MgCdO2", "space_group": "Cm", "property": "point defect", "of": {"defect": "Cd on Mg's site", "site": ["Mg", "2a", 0.2581, 0, 0.7583]}, "method": {"name": "DD-RSH-CAM supercell at one k-point, with the atoms held where r²SCAN left them after a search in PBEsol, and corrected for its size", "program": "VASP 6.6.1, with our DFT code for the band gap and the permittivities, and pydefect 0.10.1 for the correction"}, "notes": ["An electron that might trap itself beside it wasn't sought. This Cd has no valence electron left to give once the defect's charge is 0, so at +2 the further holes are on the host's atoms. Only the nearest neighbours are listed, so longer bonds may be left out.", "In our tests on nine oxides of Zn, Cd or main-group metals, DD-RSH-CAM's gap was always wider than the measured one, by 0.7 eV on average. So this gap may be too wide, and levels may lie nearer one edge or both than is given.", "The remaining notes are on the crystal's structure and ground state.", "The gap of an oxide of Zn, Cd, In or tetravalent Sn in r²SCAN is often half the real one."], "caution": "Some of these results are doubtful; see the notes after them.", "values": {"host_band_gap_eV": 3.74, "stable_charges": null, "transition_levels": [{"charges": "+2/+1", "above_valence_band_eV": null, "below_conduction_band_eV": null}, {"charges": "+1/0", "above_valence_band_eV": null, "below_conduction_band_eV": null}]}, "structure": {"cell": {"a": 11.229, "b": 3.363, "c": 5.952, "beta": 99.67}, "sites": [["Mg", "2a", 0, 0, 0], ["Mg", "2a", 0.2581, 0, 0.7583], ["Cd", "2a", 0.5074, 0, 0.5137], ["Cd", "2a", 0.7488, 0, 0.2342], ["O", "2a", 0.0811, 0, 0.7308], ["O", "2a", 0.3088, 0, 0.4593], ["O", "2a", 0.549, 0, 0.1668], ["O", "2a", 0.8222, 0, 0.9148]], "relaxed_in": "r²SCAN", "starting_structure": "a calculated one from the Alexandria database"}, "ground_state": {"method": "r²SCAN", "program": "our DFT code", "energy_above_hull_meV_per_atom": 121, "magnetic_order": "none"}, "notes_on_the_results": {"notes": ["Charges from +2 to −2 were calculated, in a supercell of 72 atoms whose images lie 10.1 Å apart. There, at one mean-value k-point, away from Γ, VASP relaxed 18 defect structures with PBEsol, and then, with r²SCAN, the best at each charge that the defect held. A relaxation stops, often at its first step in the second functional, once it is predicted to gain under 4 meV more in the first or 8 meV in the second, and that gain is counted. One that runs out of steps may have up to 50 meV left. The size correction (after Kumagai and Oba) uses a static permittivity of 7.3 to 8.1 by axis. Of two sites it is on the one that is lowest at a charge of 0, by 0.01 eV in PBEsol. Its other charges were started only there, and on another site its levels may differ.", "VASP then ran DD-RSH-CAM on three of the defect's structures and on the perfect cell, with the atoms held. Those are the states that were stable in r²SCAN or might become so, and the hybrid hasn't tested any other charge. The valence-band top is the perfect cell's highest level, moved by r²SCAN's step from its k-point to the true top, and the gap of 3.7 eV is DD-RSH-CAM's by our DFT code. DD-RSH-CAM's share of exact exchange falls from 100% at short range to 26% at long range, which is the inverse of the crystal's electronic permittivity, and is half way between at 0.4 Å.", "The study in r²SCAN has these doubts. A hole traps itself beside it by 0.13 eV, and in the perfect crystal by perhaps 0.16 eV, so the defect hardly binds it, and the energy and levels at a charge of +1 aren't counted. The hybrid ran only on its structures, so a level beside a charge of +1 isn't settled here either.", "As the Fermi level rises through the gap, the defect's charge seems to go from +2 to +1, then 0. (+2/+1) isn't settled, and came out 0.29 eV above the valence-band top and 3.45 eV below the conduction-band bottom. (+1/0) isn't settled, and came out 0.90 eV above the valence-band top and 2.84 eV below the conduction-band bottom. No negative state was found to be stable in the gap.", "Counting from the valence-band top, the study from r²SCAN's energies, in HSE06's gap of 2.4 eV, has (+1/0) at 0.13 eV. That puts (+1/0) 2.29 eV below HSE06's conduction-band bottom. That study's energy at a charge of +1 isn't plain r²SCAN's, whose self-interaction tends to spread a carrier. The trapped hole's energy is taken from its orbital, as calculated in the same structure without that carrier. Not all of that study's levels are settled.", "At a charge of 0, it has 4 O at 2.17 Å, where Mg had 4 O at 1.96 to 2.00 Å. At a charge of +1, with one unpaired electron and 74% of the atoms' spin on one O, it has 4 O at 2.15 to 2.24 Å, where Mg had 4 O at 1.96 to 2.00 Å. At a charge of +2, it has 4 O at 2.07 to 2.29 Å, where Mg had 4 O at 1.96 to 2.00 Å, and lies 0.6 Å off the site, and one O atom has moved 1.2 Å off its site, and two O have formed a bond of 1.52 Å.", "At a charge of +2, DD-RSH-CAM leaves a force of 1.1 eV/Å, net of any in the perfect cell, on an atom, so that state might gain up to some tenths of an eV by relaxing.", "That near the valence-band top, and at so high a charge, (+2/+1) may not lie in the gap at all, given the error of the correction for the cell's size.", "The remaining notes are on the crystal's structure and ground state.", "Another structure of this formula, one from OQMD in space group R-3m, lies 62 meV per atom below the crystal."], "on_the_method": {"known_error": "This sort of defect wasn't checked systematically, but donors' levels deeper than 0.1 eV were 0.4 eV from measured ones on average, and anion vacancies' 0.2 eV."}}, "run_times": {"this_property": ["Our DFT code, r²SCAN DFPT permittivity and Born charges with their ground state (8 atoms, 216 k-points, further k-points of its own for the field's response): 75 s on 16 vCPUs (AMD EPYC).", "Our DFT code, RPA@r²SCAN dielectric matrix at one q-point with its ground state (8 atoms, 6 k-points, 995 empty bands, 150 eV screening cutoff): 15 s on 16 vCPUs (AMD EPYC).", "Our DFT code, DD-RSH-CAM single point (8 atoms, 128 k-points): 70 s on 16 vCPUs (Intel Xeon).", "Our DFT code, r²SCAN single point (8 atoms, 80 k-points): 5 s on 4 vCPUs (AMD EPYC).", "Our DFT code, HSE06 single point (8 atoms, 128 k-points): 41 s on 16 vCPUs (AMD EPYC).", "Our DFT code, r²SCAN single point with band energies (8 atoms, 225 k-points, bands at 4 k-points): 7 s on 4 vCPUs (AMD EPYC).", "Our DFT code, r²SCAN DFPT Γ-point phonons, permittivity and Born charges with their ground state (8 atoms, 216 k-points, further k-points of its own for the field's response): 83 s on 16 vCPUs (AMD EPYC).", "pydefect, finite-size charge corrections, 19 runs: 2 to 3 s each on 4 vCPUs, summing to 47 s.", "Its runs, timed or not, include those on the perfect crystal, and the semilocal search for the defect's structures."]}}